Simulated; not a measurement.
{"formula": "TiCoBi", "space_group": "F-43m", "property": "piezoelectric response", "method": {"name": "r²SCAN, from the Berry phases and stresses of strained cells, the Born charges and the vibrations at Γ, at 0 K", "program": "dft", "known_error": "In our tests of r²SCAN on three crystals like wurtzite, d₃₃ was 2 to 20% from the measured one, and a soft crystal's coefficients, or those whose electrons' and atoms' parts largely cancel, can be much further off."}, "notes": ["The coefficients are the independent ones of one domain, in Voigt's notation, with x along a and y in the plane of a and b. e is for a held strain, and d for a free crystal. Both change sign in the inverted crystal.", "The values leave out spin–orbit coupling.", "The remaining notes are on the crystal's structure and ground state.", "r²SCAN puts the magnetic metals Cr, Fe and Co too low in energy beside many of their compounds, so one that has been made can seem unstable, most of all where that element is among its competing phases."], "caution": "The crystal's structure or ground state is in some doubt; see the notes after the results.", "structure": {"cell": {"a": 5.987}, "sites": [["Ti", "4a", 0, 0, 0], ["Co", "4c", 0.25, 0.25, 0.25], ["Bi", "4b", 0.5, 0.5, 0.5]], "relaxed_in": "r²SCAN", "starting_structure": "a calculated one, made by putting other elements into a structure from the Materials Project or the Crystallography Open Database and relaxing it with the learned potential PET-OMat"}, "values": {"largest_longitudinal_e_C_per_m2": 1.98, "largest_longitudinal_d_pC_per_N": 19.7, "largest_shear_d_pC_per_N": 34.1, "size_of_hydrostatic_d_pC_per_N": 0.0, "largest_longitudinal_g_mV_m_per_N": 57.5, "largest_thickness_coupling_k2_percent": 6.4, "largest_shear_thickness_coupling_k2_percent": 17.1, "largest_clamped_film_e31f_C_per_m2": 2.35, "largest_harvesting_figure_GPa": 17.8, "e_C_per_m2": {"e14": -1.72}, "d_pC_per_N": {"d14": -34.1}, "elastic_constants_GPa": {"C11": 249, "C12": 79.3, "C44": 50.4}}, "ground_state": {"method": "r²SCAN", "program": "dft", "energy_above_hull_meV_per_atom": 1, "magnetic_order": "none"}, "notes_on_the_results": {"notes": ["The longitudinal e is largest in size along [111], at −1.98 C/m². Of that, −0.27 comes from the electrons with the atoms held, and −1.71 from the atoms' shifts, to which the vibration at 239 cm⁻¹ (60% Co and 39% Ti, by kinetic energy) gives −1.51.", "A plate's most nearly longitudinal thickness vibration has a coupling k² of up to 6.4%, with the plate's normal along [111]. Along it, the static permittivity with the cell held is 32.0, and the stiffness against stretching is 203 GPa. A shear thickness vibration's k² is up to 17.1%, with the normal along [110]. Its motion is along (x, y, z) = (0.00, 0.00, 1.00), with an e of 1.72 C/m² in size and a stiffness at zero field of 50.4 GPa. The static permittivity along that normal is 32.0.", "In a film that its substrate holds in the plane, the transverse coefficient e₃₁,f, which is the charge on its faces for a stretch in the plane, is up to 2.35 C/m² in size, with the film's normal along (x, y, z) = (0.41, 0.41, 0.81). With that normal, e₃₁,f is +2.35 C/m² for a stretch along (x, y, z) = (0.71, −0.71, 0.00), against +0.83 for one across that. Of the +2.35, +0.32 comes from the electrons with the atoms held, and +2.03 from the atoms' shifts, to which the vibration at 239 cm⁻¹ (60% Co and 39% Ti, by kinetic energy) gives +1.79. The harvesting figure e₃₁,f²/ε is up to 17.8 GPa, with the normal along (x, y, z) = (0.42, 0.42, 0.81), where the film's relative permittivity is 34.9.", "In size, the largest longitudinal d is 19.7 pC/N, along [111]. The largest voltage coefficient g of a plate with electrodes on its faces, which is d over the free crystal's permittivity, both along its normal, is 57.5 mV m/N, along [111]. The largest shear coefficient of any cut is 34.1 pC/N in size, with the field along [001], and the shear in the plane normal to the field. The crystal isn't polar, so an equal pressure on all sides gives no polarisation.", "The remaining notes are on the crystal's structure and ground state.", "Spin–orbit coupling narrows the gap in r²SCAN little, if at all. In our tests on such compounds of Pb, Bi or Po, that gap was typically 20 to 30% narrower than HSE06's, which may itself be too wide."]}, "run_times": {"this_property": ["r²SCAN DFPT Γ-point phonons, permittivity and Born charges with their ground state (3 atoms, 7×7×7 k-mesh, further k-points of its own for the field's response): 29 s on 4 vCPUs (Intel Xeon).", "r²SCAN single point with Berry-phase polarisation, 3 runs (3 atoms, 8×8×8 k-mesh): 10 to 16 s each on 4 vCPUs (Intel Xeon), summing to 39 s.", "Together these used 4.5 vCPU-minutes."]}}